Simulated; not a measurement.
{"formula": "Sr2P", "space_group": "R-3m", "property": "optical response and colour of a metal", "method": {"name": "r²SCAN+rVV10", "program": "our DFT code", "known_error": "In our tests on 21 metals, its reflectance near 633 nm missed the measured one by 4 percentage points in the median, but by 19 to 28 in copper, TiN and AuAl₂, and in an earlier test by 38 in VN."}, "notes": ["The spectrum is that of independent particles, without local fields or spin–orbit coupling. The free electrons' damping isn't calculated, but taken as 0.1 eV. The transitions between bands are smeared by 0.1 eV, and their lifetimes, which would smooth peaks and dips, are left out.", "A reflectance is a flat surface's at normal incidence, and the colour is that of its mirror reflection in daylight. They and ε are means over polarisations. The film is free-standing and has that mean ε, and the sunlight is AM1.5G. The sphere is far smaller than the wavelength, and a value for a range is a mean over photon energy. The dip is the lowest clear local minimum from 390 to 750 nm, and its place is only rough.", "These are the figures of the magnetic order that is given, and can change much with that order. The plasma energy and colour can be far off if the moments are false. Local fields would change ε most for light polarised perpendicular to its layers.", "The lowest plasmon is taken as the first energy at which ε₁ rises through zero with an ε₂ under 2, or under 5 if that zero is sharp. The strongest peak of energy loss can lie far higher. Over 8 eV ε₁ often grazes zero, so the plasmon can be many eV wide, and another zero could have counted. Its energy hasn't been tested against measurement."], "caution": "The crystal's structure or ground state is in some doubt; see the notes after the results.", "structure": {"cell": {"a": 4.47, "c": 21.189}, "sites": [["Sr", "6c", 0, 0, 0.2604], ["P", "3a", 0, 0, 0]], "relaxed_in": "r²SCAN+rVV10", "starting_structure": "a calculated one from the Open Quantum Materials Database"}, "values": {"unscreened_plasma_energy_of_free_electrons_eV": 1.58, "least_unscreened_plasma_energy_over_polarisations_eV": 1.34, "polarisation_of_plasmon_and_onset": "across c", "lowest_plasmon_eV": 9.89, "interband_onset_eV": null, "reflectance_percent": {"450 nm": 29, "550 nm": 25, "633 nm": 18, "650 nm": 18}, "permittivity_at_633_nm": {"ε1": 5.5, "ε2": 2.6}, "dip_in_reflectance": {"wavelength_nm": 650, "reflectance_percent": 18}, "interband_ε2": {"0.5 eV": 5.4, "0.75 eV": 4.3, "1 eV": 3.9, "1.25 eV": 4.4, "1.5 eV": 3.7, "2 eV": 2.6, "3 eV": 4.9, "5 eV": 3.5}, "colour_CIELAB": {"L*": 57, "a*": -10, "b*": -7, "C*": 13}, "sunlight_absorbed_by_an_opaque_piece_percent": 76, "daylight_through_a_10_nm_film_percent": 59, "width_of_hyperbolic_range_eV": 0.0, "absorption_of_a_small_sphere_in_water_um2_per_um3": {"400 to 700 nm": 15, "700 to 1350 nm": 8.1}, "mean_interband_ε2_from_800_to_2500_nm": 4.3}, "ground_state": {"method": "r²SCAN+rVV10", "program": "our DFT code", "energy_above_hull_meV_per_atom": 69, "magnetic_order": "ferromagnetic", "kind_of_order_is_decided_in_this_method": false}, "notes_on_the_results": {"notes": ["The free electrons' plasma energy is 1.58 eV (1.7 across c and 1.3 along c). The plasmon is given for light polarised across c, where the crystal conducts best. That polarisation's ε₁ first rises through zero at 0.66 eV, but with an ε₂ of 7.2 that is too damped to count as a plasmon. The lowest zero that is sharp, or has little loss, is the plasmon at 9.89 eV. By axis, the lowest plasmons are: none under 8 eV (a zero at 0.66 eV is too damped) across c and 4.43 eV (a zero at 0.44 eV is too damped) along c.", "Up to 8 eV, the mean ε₂ of the transitions between bands has local peaks of 8.0 at 2.5 eV, 5.8 at 4.3 eV and 4.1 at 6.4 eV. For light polarised across c, the ε₂ of the transitions between bands is already over 1 at 0.3 eV, the lowest energy that is looked at, so no onset is given. A clear window, in which it stays under 1 just above the plasmon, is looked for only where the plasmon lies under 5 eV.", "At 633 nm, by axis, ε is 3.4 + 2.1i across c and 9.8 + 3.6i along c. Depending on the polarisation, it reflects 13% across c and 28% along c, a contrast of 15 points.", "Between 0.5 and 5 eV, a small sphere of it in water absorbs with its most prominent peak at 3.58 eV, where its cross-section for each volume is 35 μm² per μm³ and ε is −0.03 + 5.1i for the polarisation that absorbs most. By 5 eV that cross-section has risen further, to 55. The sphere's plasmon needs ε₁ near −3.5 and a small ε₂.", "From 7.01 eV to 7.93 eV, ε₁ is negative for one polarisation and positive for another, and that is the widest of several such stretches. But to count as hyperbolic it has to be larger in size than ε₂ in both, and no such range is 0.05 eV wide. Within that stretch it comes nearest at 7.52 eV, where ε is −1.2 + 2.7i across c and 0.51 + 2.3i along c.", "The remaining notes are on the crystal's structure and ground state.", "An estimate puts this formula's other structure higher. It rests on a stored DFT result in VASP's r²SCAN, shifted by a fit to the scale of our DFT code's r²SCAN+rVV10. Only the shift depends on a structure that a learned potential relaxed.", "The magnetic order is undecided, since no order with opposed spins was tried. DFT often gives a metal weak moments that the real one lacks, so this one's may not be real."]}, "run_times": {"this_property": ["Our DFT code, r²SCAN+rVV10 single point with independent-particle optics (3 atoms, 2,048 k-points, 56 bands, k·p interpolation between the k-points, spin-polarised): 34 s on 16 vCPUs (AMD EPYC)."]}}